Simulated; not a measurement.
{"formula": "IrAs2", "space_group": "P2_1/c", "property": "relaxed structure and ground state", "method": {"name": "PBE", "program": "dft", "in_general": "The crystal is relaxed with density functional theory in a plane-wave PAW code, using PBE, a GGA functional, with spin. DFT starts from a learned potential's guess (PET-MAD or PET-OMat) where that lies near the starting structure, and from the starting structure too where the guess goes far. A few collinear magnetic orders are tried wherever a moment survives, and the relaxation keeps the starting symmetry unless such an order lowers it. All this is at 0 K, for perfectly ordered crystals, without zero-point energy, spin–orbit coupling, a Hubbard U or long-range dispersion forces."}, "structure": {"cell": {"a": 6.134, "b": 6.143, "c": 6.239, "beta": 112.99}, "sites": [["Ir", "4e", 0.2275, 0.0001, 0.2077], ["As", "4e", 0.1614, 0.1296, 0.8154], ["As", "4e", 0.346, 0.6268, 0.1251]], "relaxed_in": "PBE", "starting_structure": "a measured one from the Crystallography Open Database", "before_relaxation": {"space_group": "P2_1/c", "cell": {"a": 6.055, "b": 6.072, "c": 6.159, "beta": 113.2}, "sites": [["Ir", "4e", 0.218, 0, 0.207], ["As", "4e", 0.162, 0.134, 0.818], ["As", "4e", 0.349, 0.625, 0.13]]}}, "values": {"volume_Å3_per_atom": 18.04, "density_g_per_cm3": 10.5, "formation_energy_eV_per_atom": -0.469, "band_gap_eV": 0.82, "least_direct_gap_eV": 0.89, "magnetic_order": "none"}, "measured": ["Measured at an unlisted temperature: a = 6.055 Å, b = 6.072 Å, c = 6.159 Å and β = 113.20° (Acta Chemica Scandinavica, 1971; COD 9009907). The relaxed volume is 4.0% larger. In the measured cell, the relaxed fractional coordinates put every atom within 0.06 Å of its measured place."], "notes_on_the_results": {"notes": ["Relaxed IrAs₂: space group P2_1/c, 12 atoms in the primitive cell, 18.04 Å³ per atom, 10.50 g/cm³", "Neighbours: Ir has 6 As at 2.45 to 2.54 Å and 1 Ir at 2.98 Å [IrAs₆ octahedron, angles 81 to 106°]. As1 has 3 Ir (2 at 2.45 and 1 at 2.47 Å) and 1 As at 2.49 Å. As2 has 1 As at 2.49 Å and 3 Ir (1 at 2.52, 1 at 2.53 and 1 at 2.54 Å).", "Formation energy: −0.469 eV per atom, from fcc Ir (space group Fm-3m) and grey As (space group R-3m).", "Magnetism: no moments survive from a start with parallel spins.", "Band gap (PBE): 0.82 eV, indirect, from the zone-boundary point k = (0.5, 0, 0) to the zone-boundary point k = (0.5, 0.5, −0.5). The least direct gap is 0.89 eV, at a point near k = (0.42, 0.48, −0.55). Here k is in the reciprocal axes of the conventional cell."]}, "run_times": {"this_calculation": ["PBE single point, 3 runs (12 atoms): from 25 s (180 k-points) to 38 s (48 k-points, spin-polarised) on 4 vCPUs (Intel Xeon), summing to 94 s.", "PBE relaxation (12 atoms, 96 k-points, 8 steps): 12 s on 16 vCPUs (Intel Xeon).", "PBE single point with band energies (12 atoms, 5×5×5 k-mesh, bands at 192 k-points): 12 s on 16 vCPUs (Intel Xeon).", "PBE single point with band energies, 3 runs (12 atoms, 5×5×5 k-mesh): from 24 s (bands at 23 k-points) to 53 s (bands at 46 k-points) on 4 vCPUs (Intel Xeon), summing to 1.8 min.", "Together these used 20 vCPU-minutes."]}}